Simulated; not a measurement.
{"formula": "SrMg2", "space_group": "Imma", "property": "plasma frequency and Fermi velocity", "method": {"name": "r²SCAN", "program": "The DFT code and BoltzTraP2 26.3.1", "known_error": "In our tests on 28 metals, its plasma frequencies missed the measured ones by 13% in the median and were mostly too high, most of all in the magnets Fe and FeSn, at 1.7 and 2.6 times the measured."}, "notes": ["BoltzTraP2 interpolated the bands from 1245 irreducible k-points. The sums over the Fermi surface are at 300 K, without spin–orbit coupling. The plasma frequency is Drude's, unscreened. All electrons are taken to have one mean free path λ, which isn't calculated. Correlations that make electrons heavier are left out."], "caution": "The crystal's structure or ground state is in some doubt; see the notes after the results.", "values": {"plasma_frequency_eV": 4.07, "rms_fermi_velocity_1e5_m_per_s": 5.63, "resistivity_times_mean_free_path_1e-16_ohm_m2": 17.9, "lowest_plasma_frequency_eV": 3.84, "highest_plasma_frequency_eV": 4.47, "resistivity_times_mean_free_path_along_best_axis_1e-16_ohm_m2": 15.5, "resistivity_times_mean_free_path_along_worst_axis_1e-16_ohm_m2": 19.9}, "structure": {"cell": {"a": 5.348, "b": 8.492, "c": 8.744}, "sites": [["Sr", "4e", 0, 0.25, 0.0552], ["Mg", "8h", 0, 0.0658, 0.664]], "relaxed_in": "r²SCAN", "starting_structure": "a calculated one from the Alexandria database"}, "ground_state": {"method": "r²SCAN", "program": "dft", "energy_above_hull_meV_per_atom": 73, "magnetic_order": "none"}, "notes_on_the_results": {"notes": ["The plasma frequency is 4.47 eV along a, 3.86 along c and 3.84 along b, with a root mean square of 4.07. On their own k-mesh, these sums have 0.66 states per eV and atom at the Fermi level.", "The resistivity times λ is 15.5 × 10⁻¹⁶ Ω m² along a, 18.8 along b and 19.9 along c, with a harmonic mean of 17.9.", "The remaining notes are on the crystal's structure and ground state.", "The crystal lies 73 meV per atom above another structure of this formula, one from the Materials Project in space group P6_3/mmc."]}, "run_times": {"this_property": ["r²SCAN single point with band energies (6 atoms, 256 k-points, bands at 71 k-points): 15 s on 4 vCPUs (Intel Xeon).", "r²SCAN single point with band energies, 6 runs (6 atoms, 256 k-points): from 4 s (bands at 195 k-points) to 18 s (bands at 1,245 k-points) on 16 vCPUs, summing to 57 s.", "BoltzTraP2, band interpolation and Boltzmann transport, 4 runs (6 atoms, 5 bands): from 4 s (71 irreducible k-points) to 17 s (1,245 irreducible k-points) on 4 vCPUs (AMD EPYC), summing to 32 s.", "Together these used 18 vCPU-minutes."]}}